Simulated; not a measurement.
{"film": "amorphous In–Ga–Zn oxide (In:Ga:Zn = 1:4:1)", "defect": "one added H", "method": "Plane-wave PAW DFT in VASP 6.6.1, with the potentials In_d, Ga_d_GW, Zn, O and H, at 450 eV, in a periodic amorphous cell of about 72 metal atoms, made self-consistent at the one k-point (¼, ¼, ¼). Each run begins with a rough one in PBEsol, which in a charged cell gives a BRMIX warning, as it starts from neutral atoms. Every run is a single point at a structure that r²SCAN relaxed in our DFT code, in a cell that a learned potential had quenched. A defect's structure is a minimum from a search about one site. It needn't be the lowest there, nor its charge the stable one. The cell has one defect for about 100 O, and a uniform background cancels any charge. Its O are matched to the perfect film's by the least movement, which also names any vacant site, and a distance from the defect is from the nearest of that site and its H. r²SCAN and LAK are meta-GGAs, and HSE06 is a screened hybrid. A quadrupole coupling, as NMR sees it, is C_Q = eQV_zz/h, where V_zz is the largest principal value in size of the electric field gradient at the nucleus, with the atoms at rest and no spin. η is that tensor's asymmetry, from 0 to 1, and near 1 the sign of C_Q means little. Q is 2.85783 for ²H, −25.58 for ¹⁷O, 772 for ¹¹⁵In, 107 for ⁷¹Ga and 122 for ⁶⁷Zn, in mb (Pyykkö, Mol. Phys. 116, 1328, 2018), the last good to 8%. The cores are frozen, so their polarisation is left out. The atoms described are any H, any hydroxyl's O, the nearest metal to any H on metal and, where electrons are trapped, the nearby metal or pair of metals whose spheres gain most s electrons in r²SCAN. Beside an H, those must also match the metals that hold the electrons in our DFT code. If that leaves no O or no metal, the most changed one is added, which is that within 4 Å whose 1s level the defect moves most, up or down. In, Ga and Zn count as bonded to O within 2.65, 2.35 and 2.5 Å, and to H within 2.45, 2.2 and 2.25, and H to O within 1.3.", "film's_making": "The film is modelled by 8 cubic, periodic and stoichiometric cells of 174 atoms, with no surface and no hydrogen of their own. A learned potential cooled each from a melt, at 10 K/ps from 1,900 to 700 K, at no pressure. r²SCAN relaxed the cells to zero pressure, though a cube keeps a shear stress of about 1 GPa, and aged them: it put a vacancy (neutral, and +2) or a proton at each O, or a hydride beside each metal atom, relaxed, undid that and relaxed again, and kept any form that was over 0.04 eV lower with no O–O or metal–metal bond. A wider search can still find lower ones. A sputtered or ALD film isn't made so, and its structure may differ.", "known_errors": "Against PySCF's r²SCAN with all electrons in 11 small molecules, the gradients at In, Ga and Zn were on average 10 to 12% too small with the usual potentials, and 2 to 4% with semicore ones, which free the next s and p shells. With either they were about 4% too small at O, and 3% too large at H. In four cells of amorphous InGaZnO₄, semicore potentials raised In's by 10%, Ga's by 9% and Zn's by 4%. No value here is corrected for that. In five defects' cells with the usual potentials, a cutoff of 600 eV or four k-points moved an element's in r²SCAN by under 1% on average. No larger cell was tried, and no second code has repeated a film.", "lab_check": "Against seven measured couplings of Zn, Ga and O in crystalline oxides and hydroxides, r²SCAN's median miss was 20%, which misses our bar of 15%, LAK's 20% and HSE06's 18%. r²SCAN's were 20 to 26% too small at three Ga, 43% at the one Zn, and up to 17% too large at three O. With semicore potentials, which we tried afterwards, its median miss was 18%. We found none at In or H, or in a film.", "series": "Quadrupole couplings: added H atoms in amorphous In–Ga–Zn oxide (In:Ga:Zn = 1:4:1)", "cell": {"name": "cell 7, site 89, from a search of the whole cell", "atoms_with_no_defect": "In12 Ga48 Zn12 O102", "side_Å": 12.89, "film's_density_g/cm³": 5.53}, "charge": "−1", "hydrogen_is": "a hydroxyl", "atoms_within_4_Å_of_the_defect_or_described_below,_by_their_numbers_in_this_cell,_xyz_in_Å": "H 174: 0.00 0.00 0.00; O 113: -0.39 0.13 -0.98; O 143: 0.59 -0.53 1.16; Ga 57: 1.67 -1.62 0.17; Ga 33: -1.09 -1.47 -1.63; Ga 28: -1.54 1.57 -1.13; O 124: 2.54 -0.56 -1.01; O 111: -1.69 0.33 2.25; O 136: 0.60 -2.70 -0.90; Ga 30: -0.57 -1.19 2.61; O 117: -1.03 2.80 0.10; O 147: -2.42 -1.88 -0.46; In 2: 2.09 0.51 2.52; In 7: -3.26 -0.45 1.08; O 115: -3.28 0.96 -0.66; O 100: 0.51 2.08 2.75; Zn 66: 3.42 0.62 0.28; O 122: 1.40 2.78 -1.58; O 89: 0.04 -2.89 2.05; O 167: -1.16 1.99 -2.93; O 78: -2.40 -0.51 -2.84; Ga 39: -1.31 1.99 3.00; Zn 62: 2.61 -0.55 -2.87; O 102: -0.48 -2.32 -3.14; Ga 16: 0.69 2.26 -3.17", "about_this_form": ["Unlike most, this form came from a search of the whole cell, and its H lies within 3.5 Å of the site.", "Its H is bonded as at charge +1, and metals nearby trap the two further electrons. Except in Ga-rich films with no In, such forms nearly always lie over their site's form at +1 in HSE06, even with the Fermi level at the conduction edge.", "The film doesn't go back once this defect is undone, so its changes include a lasting rearrangement."], "nuclei": [{"nucleus": "²H of atom 174", "is": "a hydroxyl's H", "neighbours_(and_how_many_O_each_metal_has)": "nearest O at 1.062 and 1.41 Å; its O has Ga at 1.85 Å (4 O), Ga at 1.87 Å (5 O)", "C_Q_MHz": {"r²SCAN": 0.089, "LAK": 0.083, "HSE06": 0.087}, "η": {"r²SCAN": 0.26, "LAK": 0.29, "HSE06": 0.27}}, {"nucleus": "¹⁷O of atom 113", "is": "a hydroxyl's O", "neighbours_(and_how_many_O_each_metal_has)": "Ga at 1.85 Å (4 O), Ga at 1.87 Å (5 O); H at 1.062 Å", "from_the_defect_Å": 1.06, "in_the_perfect_film": "Ga at 1.85 Å (5 O), Ga at 1.87 Å (4 O), Ga at 2.06 Å (5 O)", "moved_from_there_Å": 0.47, "in_the_perfect_film_in_r²SCAN": {"C_Q_MHz": 5.09, "η": 0.79}, "C_Q_MHz": {"r²SCAN": 5.19, "LAK": 5.03, "HSE06": 5.33}, "η": {"r²SCAN": 0.13, "LAK": 0.23, "HSE06": 0.1}}, {"nucleus": "¹¹⁵In of atom 2", "is": "a metal with a share of the trapped electrons", "neighbours": "O at 2.23, 2.24, 2.28, 2.36 and 2.45 Å; nearest metal Zn at 2.61 Å", "from_the_defect_Å": 3.31, "in_the_perfect_film": "O at 2.00, 2.08, 2.09, 2.10 and 2.24 Å; nearest metal Ga at 3.02 Å", "moved_from_there_Å": 0.54, "s_electrons_gained_in_r²SCAN": 0.15, "in_the_perfect_film_in_r²SCAN": {"C_Q_MHz": 138, "η": 0.72}, "C_Q_MHz": {"r²SCAN": -317, "LAK": -328, "HSE06": -340}, "η": {"r²SCAN": 0.33, "LAK": 0.31, "HSE06": 0.33}}, {"nucleus": "⁶⁷Zn of atom 66", "is": "a metal with a share of the trapped electrons", "neighbours": "O at 1.89, 1.95 and 2.09 Å; nearest metal In at 2.61 Å", "from_the_defect_Å": 3.49, "in_the_perfect_film": "O at 1.85, 1.97, 1.99 and 2.07 Å; nearest metal Ga at 2.79 Å", "moved_from_there_Å": 0.48, "s_electrons_gained_in_r²SCAN": 0.07, "in_the_perfect_film_in_r²SCAN": {"C_Q_MHz": 40.1, "η": 0.58}, "C_Q_MHz": {"r²SCAN": 23.7, "LAK": 24.4, "HSE06": 24.8}, "η": {"r²SCAN": 0.44, "LAK": 0.36, "HSE06": 0.36}}], "other_atoms_within_4_Å": {"columns": "the atom (and its neighbours), its distance from the defect in Å, C_Q in MHz in the perfect film in r²SCAN, the same here in r²SCAN, LAK and HSE06, and η here in r²SCAN", "rows": ["O 143 (InGa2, was InGaZn) 1.41 5.73 -3.11 -2.92 -3.31 0.37", "Ga 57 (4 O, was 5 O) 2.33 -31.9 -11.2 -11.2 -11.7 0.56", "Ga 33 (5 O) 2.45 21.5 -23.3 -23.6 -24.1 0.98", "Ga 28 (4 O) 2.48 -17.0 -11.4 -11.4 -11.9 0.52", "O 124 (GaZn2, was Ga2Zn2) 2.79 -1.56 4.89 4.59 4.98 0.71", "O 111 (InGa2) 2.84 5.38 6.46 6.10 6.68 0.38", "O 136 (Ga3Zn) 2.91 -3.04 -2.29 -2.19 -2.43 0.80", "Ga 30 (5 O) 2.92 -15.5 -19.9 -20.2 -20.6 0.30", "O 117 (InGa2) 2.98 5.02 4.84 4.52 5.03 0.68", "O 147 (In2GaZn) 3.10 -3.28 -3.11 -2.94 -3.24 0.42", "In 7 (6 O) 3.46 108 109 108 115 0.80", "O 115 (In2Ga2) 3.48 4.57 4.43 4.20 4.58 0.30", "O 100 (InGa2) 3.49 5.08 4.57 4.25 4.77 0.64", "O 122 (InGa2) 3.49 4.51 5.25 4.87 5.46 0.86", "O 89 (Ga2Zn, was Ga2) 3.54 5.80 5.19 4.98 5.36 0.54", "O 167 (Ga3) 3.73 5.74 5.42 5.13 5.57 0.28", "O 78 (InGa2) 3.75 5.51 5.51 5.16 5.67 0.46", "Ga 39 (4 O) 3.83 7.4 6.6 6.6 6.8 0.59", "Zn 62 (4 O) 3.92 14.8 -14.8 -15.1 -15.8 0.56", "O 102 (Ga3Zn) 3.94 -2.31 3.15 3.01 3.21 0.86", "Ga 16 (4 O) 3.96 12.2 -12.5 -12.6 -13.1 0.72"]}, "run_times": ["r²SCAN ground state, with core levels and field gradients, in VASP, 2 runs (174 to 175 atoms): 809 to 881 s each on 16 vCPUs (AMD EPYC).", "LAK ground state, with core levels and field gradients, in VASP (175 atoms): 913 s on 16 vCPUs (AMD EPYC).", "HSE06 ground state, with core levels and field gradients, in VASP (175 atoms): 3,509 s on 16 vCPUs (AMD EPYC)."]}